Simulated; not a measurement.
{"formula": "Pd7Pt3", "space_group": "C2/m", "property": "plasma frequency and Fermi velocity", "method": {"name": "r²SCAN", "program": "The DFT code and BoltzTraP2 26.3.1", "known_error": "In our tests on 28 metals, its plasma frequencies missed the measured ones by 13% in the median and were mostly too high, most of all in the magnets Fe and FeSn, at 1.7 and 2.6 times the measured."}, "notes": ["The sums over the Fermi surface are at 300 K, without spin–orbit coupling. The plasma frequency is Drude's, unscreened. All electrons are taken to have one mean free path λ, which isn't calculated. Correlations that make electrons heavier are left out.", "These are the figures of the magnetic order that is given, and can change much with that order.", "The remaining notes are on the crystal's structure and ground state.", "The magnetic orders were compared without spin–orbit coupling, which is strong on Pt, and can change which is lowest."], "caution": "Some of these results are doubtful; see the notes after them.", "structure": {"cell": {"a": 14.141, "b": 3.906, "c": 5.552, "beta": 101.36}, "sites": [["Pd", "2a", 0, 0, 0], ["Pd", "4i", 0.1997, 0, 0.5994], ["Pd", "4i", 0.3995, 0, 0.7009], ["Pd", "4i", 0.4004, 0, 0.2014], ["Pt", "2c", 0, 0, 0.5], ["Pt", "4i", 0.1999, 0, 0.0982]], "relaxed_in": "r²SCAN", "starting_structure": "a calculated one from the Alexandria database"}, "values": {"plasma_frequency_eV": 5.82, "rms_fermi_velocity_1e5_m_per_s": 3.66, "resistivity_times_mean_free_path_1e-16_ohm_m2": 6.64, "lowest_plasma_frequency_eV": 5.67, "highest_plasma_frequency_eV": 5.95, "resistivity_times_mean_free_path_along_best_axis_1e-16_ohm_m2": 6.4, "resistivity_times_mean_free_path_along_worst_axis_1e-16_ohm_m2": 6.96, "spin_polarisation_of_current_percent": 3}, "ground_state": {"method": "r²SCAN", "program": "dft", "energy_above_hull_meV_per_atom": 7, "magnetic_order": "ferromagnetic"}, "notes_on_the_results": {"notes": ["The plasma frequency is 5.95 eV at 10° from c, 5.83 along b and 5.67 at 10° from the normal to the bc plane, with a root mean square of 5.82.", "The resistivity times λ is 6.40 × 10⁻¹⁶ Ω m² at 2° from c, 6.57 along b and 6.96 at 2° from the normal to the bc plane, with a harmonic mean of 6.64.", "The mean plasma frequency is 4.18 eV for the majority spin and 4.05 eV for the minority spin, which add in squares. In these sums the two spins have 0.44 and 1.02 states per eV and atom, with root-mean-square velocities of 4.76 and 3.05 × 10⁵ m/s. With one relaxation time, the current's spin polarisation is 3%, in favour of the majority spin.", "A check of the slopes at some points suggests that the interpolation makes the plasma frequency about 5% too low.", "The remaining notes are on the crystal's structure and ground state.", "DFT often gives a metal weak moments that the real one lacks, so this one's may not be real.", "Spin–orbit coupling takes the ground state's largest spin moment from 0.41 to 0.21 μB."]}, "run_times": {"this_property": ["r²SCAN single point with band energies, 83 runs (10 atoms, 648 k-points, spin-polarised): from 25 s (bands at 391 k-points) to 60 s (bands at 320 k-points) on 16 vCPUs, summing to 58 min.", "BoltzTraP2, band interpolation and Boltzmann transport, 4 runs (10 atoms, 26 bands): from 18 s (403 irreducible k-points) to 66 s (2,731 irreducible k-points) on 4 vCPUs (Intel Xeon), summing to 2.2 min.", "BoltzTraP2, band interpolation and Boltzmann transport, 2 runs (10 atoms, 26 bands): 3.2 min (7,962 irreducible k-points) and 17 min (16,966 irreducible k-points) on 32 vCPUs.", "Together these used 27 vCPU-hours."]}}